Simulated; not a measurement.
{"formula": "MoSeS", "space_group": "P-6m2", "property": "point defect", "of": {"defect": "S on Mo's site", "site": ["Mo", "1d", "1/3", "2/3", 0.5]}, "method": {"name": "HSE06 supercell at one k-point, with the atoms held where r²SCAN+rVV10 left them after a search in PBEsol, and corrected for its size", "program": "VASP 6.6.1, with our DFT code for the band gap and the permittivities, and pydefect 0.10.1 for the correction", "known_error": "This sort of defect wasn't checked systematically, but donors' levels deeper than 0.1 eV were 0.3 eV from measured ones on average, and anion vacancies' 0.5 eV."}, "notes": ["Charges from +2 to −2 were calculated, in a supercell of 54 atoms whose images lie 9.7 Å apart. There, at one mean-value k-point, away from Γ, VASP relaxed 24 defect structures with PBEsol, and then, with r²SCAN+rVV10, the best at each charge that the defect held. A relaxation stops, often at its first step in the second functional, once it is predicted to gain under 4 meV more in the first or 8 meV in the second, and that gain is counted. One that runs out of steps may have up to 50 meV left. The size correction (after Kumagai and Oba) uses a static permittivity of 6.4 to 15.8 by axis. Of two sites it is on the one that is lowest at a charge of +2, by 0.67 eV in PBEsol. Its other charges were started only there, and on another site its levels may differ.", "Only the nearest neighbours are listed, so longer bonds may be left out."], "caution": "Some of these results are doubtful; see the notes after them.", "structure": {"cell": {"a": 3.237, "c": 12.766}, "sites": [["Mo", "1a", 0, 0, 0], ["Mo", "1d", "1/3", "2/3", 0.5], ["Se", "2g", 0, 0, 0.3683], ["S", "2h", "1/3", "2/3", 0.1204]], "relaxed_in": "r²SCAN+rVV10", "starting_structure": "a calculated one from the Alexandria database"}, "values": {"host_band_gap_eV": 0.99, "stable_charges": [1, 0, -1], "transition_levels": [{"charges": "+1/0", "above_valence_band_eV": 0.33, "below_conduction_band_eV": 0.66}, {"charges": "0/-1", "above_valence_band_eV": 0.97, "below_conduction_band_eV": 0.02}]}, "ground_state": {"method": "r²SCAN+rVV10", "program": "our DFT code", "energy_above_hull_meV_per_atom": 13, "magnetic_order": "none"}, "notes_on_the_results": {"notes": ["VASP then ran HSE06 on five of the defect's structures and on the perfect cell, with the atoms held. Those are the states that were stable in r²SCAN or might become so, and the hybrid hasn't tested any other charge. The valence-band top is the perfect cell's highest level, moved by r²SCAN's step from its k-point to the true top, and the gap of 1.0 eV is HSE06's by our DFT code.", "As the Fermi level rises through the gap, the defect's charge goes from +1 to 0, then −1. (+1/0) lies 0.33 eV above the valence-band top and 0.66 eV below the conduction-band bottom. (0/−1) lies 0.97 eV above the valence-band top and 0.02 eV below the conduction-band bottom.", "Counting from the valence-band top, the study from r²SCAN+rVV10's energies, in the same gap, has (+1/0) at 0.28 eV; (0/−1) at 0.89 eV.", "At a charge of +1, with one unpaired electron and 49% of the atoms' spin on one Se and one Mo, it has 5 Se at 2.39 to 2.84 Å and 2 Mo at 2.59 Å, where Mo had 6 Se at 2.51 Å (of which 1 Se is now 3.41 Å away), and lies 0.8 Å off the site. At a charge of 0, it has 5 Se at 2.42 to 2.95 Å and 2 Mo at 2.59 Å, where Mo had 6 Se at 2.51 Å (of which 1 Se is now 3.37 Å away), and lies 0.8 Å off the site. At a charge of −1, with one unpaired electron and 63% of the atoms' spin on two Mo, it has 4 Se at 2.43 Å and 2 Mo at 2.60 Å, where Mo had 6 Se at 2.51 Å (of which 2 Se are now 3.17 Å away), and lies 0.8 Å off the site.", "The level (0/−1) lies so near the conduction-band bottom that the charge −1 may not be stable.", "The remaining notes are on the crystal's structure and ground state.", "At its size, the gap in r²SCAN+rVV10 is typically 20 to 40% too narrow, by our tests, and can be under half the real one."]}, "run_times": {"this_property": ["Our DFT code, r²SCAN single point, 2 runs (6 atoms): 5 s (98 k-points) and 7 s (432 k-points) on 4 vCPUs (AMD EPYC).", "Our DFT code, r²SCAN single point with band energies, 3 runs (6 atoms): from 6 s (300 k-points, bands at 13 k-points) to 13 s (300 k-points, bands at 124 k-points) on 4 vCPUs (AMD EPYC), summing to 30 s.", "Our DFT code, HSE06 single point with band energies (6 atoms, 243 k-points, bands at 2 k-points): 40 s on 16 vCPUs (AMD EPYC).", "Our DFT code, HSE06 single point (6 atoms, 243 k-points): 28 s on 16 vCPUs (AMD EPYC).", "Our DFT code, r²SCAN DFPT Γ-point phonons, permittivity and Born charges with their ground state (6 atoms, 300 k-points, further k-points of its own for the field's response): 24 s on 16 vCPUs (AMD EPYC).", "pydefect, finite-size charge corrections, 26 runs: 2 to 3 s each on 4 vCPUs (AMD EPYC), summing to 63 s.", "Its runs, timed or not, include those on the perfect crystal, and the semilocal search for the defect's structures."]}}